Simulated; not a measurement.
{"formula": "SrMgSn", "space_group": "P6_3mc", "property": "electric field gradients and quadrupole couplings", "method": {"name": "r²SCAN", "program": "dft", "known_error": "In our tests on 74 crystals, 83 quadrupole couplings of various elements lay typically 10% from the measured ones, and within 25% four times in five, though small ones can be far off."}, "notes": ["The gradients are for atoms at rest. Vzz is the tensor's principal value of largest size. A coupling is the size of eQVzz/h, for the isotope's tabulated quadrupole moment Q (Stone, IAEA, INDC(NDS)-0833, 2021).", "Spin–orbit coupling is left out, which can move the gradients at and beside Sn. In our tests it moved some heavy elements' by next to nothing, and Bi's in Bi₂Se₃ by over half."], "caution": "Some of these results are doubtful; see the notes after them.", "structure": {"cell": {"a": 5.005, "c": 8.252}, "sites": [["Sr", "2a", 0, 0, 0], ["Mg", "2b", "1/3", "2/3", 0.2177], ["Sn", "2b", "1/3", "2/3", 0.7879]], "relaxed_in": "r²SCAN", "starting_structure": "a calculated one from the Alexandria database"}, "values": {"sites": {"Sr": {"Vzz_1e21_V_per_m2": 0.29, "asymmetry": 0.0, "isotope": "87Sr", "quadrupole_coupling_size_MHz": 2.11, "highest_NQR_line_MHz": 0.351}, "Mg": {"Vzz_1e21_V_per_m2": 1.85, "asymmetry": 0.0, "Vzz_axis": "along c", "isotope": "25Mg", "quadrupole_coupling_size_MHz": 8.88, "highest_NQR_line_MHz": 2.66}, "Sn": {"Vzz_1e21_V_per_m2": 3.26, "asymmetry": 0.0}}}, "ground_state": {"method": "r²SCAN", "program": "dft", "energy_above_hull_meV_per_atom": 51, "magnetic_order": "none"}, "notes_on_the_results": {"notes": ["At Sr and Sn, a coarser mesh of k-points may change the gradient by up to a quarter, or by 0.04 × 10²¹ V/m² where it is small.", "The remaining notes are on the crystal's structure and ground state.", "The crystal lies 51 meV per atom above another structure of this formula, a measured one (COD 1523525) in space group Pnma.", "The ground state's bands, in r²SCAN, touch or overlap only slightly, and that functional can close a real gap."]}, "run_times": {"this_property": ["r²SCAN single point with electric field gradients, 2 runs (6 atoms): 29 s (1,352 k-points) and 46 s (2,560 k-points) on 4 vCPUs (Intel Xeon)."]}}